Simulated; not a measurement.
{"material": "amorphous SiO₂/largely crystalline HfO₂ with an oxide layer of 50% Pr and 50% Zr", "family": "dipole layers between amorphous silica and largely crystalline hafnia", "design": {"dopant": "Zr", "codopant": "Pr", "share": 50}, "added_cations_1e14_per_cm2": {"Pr": 3.63, "Zr": 3.63}, "method": "Learned potentials made this structure. NEP89 quenched the two films, and PET-MAD relaxed them, and then, with every mass set to 25 u, melted the middle of the stack at 5000 K, held it at 3200 K for 4.5 ps, cooled it to 1400 K in 9 ps and then to 100 K, and relaxed it. r²SCAN in our DFT code at 500 eV (PAW, Γ point, dipole correction) then relaxed it for up to 12 steps, towards 0.12 eV/Å. Atoms tagged 0 stayed where the potentials put them, and those tagged 2 moved as one body. The undoped stacks' and crystalline oxides' values were calculated beforehand in our DFT code, with the same PAW files. A threshold shift is the vacuum step of a blank, which is the same stack with a layer of HfO₂, less this stack's. The learned potential is poor for open 4f shells, so it melted La in place of Pr, and only the DFT relaxation tells the two apart. There Pr is trivalent, with its 4f electrons held in the core, so their levels are left out of the gap.", "check_against_measurements": "This method missed its check: for six elements, differences between mean shifts were 0.32 V off, where 0.25 was allowed and predicting no change gives 0.44. That supports a large change's direction, and not its size. The other quantities are unchecked. No measured shift was compared for Pr. No measured shift was compared for Zr.", "limits": "There is no silicon channel, gate metal or fixed charge, and the layer was put at the interface by hand. The potentials have no explicit long-range electrostatics. PET-MAD's energies favour large dipoles more than r²SCAN's do, so it probably exaggerates differences between layers. The slab's free faces can set its gap. The melt's height is fixed by an assumed volume for each oxide, which the added thickness mostly repeats.", "note": "This is one small glass. Its step scatters from glass to glass by 0.6 to 1.2 V, depending on the layer, so only the mean of many is a prediction. A state's shares are as our DFT code divides it among the atoms, and another division would give other shares.", "caution": "Some of these results are doubtful; see the notes after them.", "zero_of_the_shifts": "The blank only adds HfO₂ to HfO₂, which should shift nothing, yet its vacuum step lies 0.26 ± 0.05 V from that of the stack with no layer, for an unknown cause. So the zero of these shifts is unsure by about that much, and those from the blank were mostly more negative than the measured ones.", "threshold_shift_of_all_cells_V": {"mean": -0.477, "standard_error": 0.066, "cells": 127, "mean_from_the_stack_with_no_layer": -0.214}, "r2SCAN": {"vacuum_step_hafnia_less_silica_eV": -1.013, "slab_gap_eV": 3.776, "highest_filled_state_shares": {"O": 0.95, "Si": 0.0, "Hf": 0.04, "Pr": 0.0, "Zr": 0.0}, "lowest_empty_state_shares": {"O": 0.37, "Si": 0.0, "Hf": 0.15, "Pr": 0.03, "Zr": 0.45}, "threshold_shift_V": 0.279, "largest_force_left_eV_per_angstrom": 0.216, "dopants": {"Pr": {"effective_coordination_number": 6.2, "oxygen_bond_angstrom": 2.462, "share_of_its_oxygens_on_Si": 0.35, "share_of_its_oxygens_on_Hf": 0.61}, "Zr": {"effective_coordination_number": 5.12, "oxygen_bond_angstrom": 2.086, "share_of_its_oxygens_on_Si": 0.25, "share_of_its_oxygens_on_Hf": 0.65}}, "Si_O_Si_bridges": 42, "oxygens_on_one_Si": 12, "O_O_bonds": 0}, "structure_from_the_learned_potentials": {"cell_angstrom": [10.5, 10.5, 29.0], "elements": "O O Si O O O O O O O Si O O O Si Si O O Si Si O O Si Si O O Si O Si Si O Si Si Si Si Si O Si Si O Si O Si O O O O O Si O O O O O O Si O O O O O O O Si O O Si O O O O O O Hf Hf Hf O O O Hf O O O O O Hf O O O Hf Hf Hf O O O Hf O O O O O Hf O O O O O O O Hf O O O O Hf O Hf O O Hf Hf O O O Hf O O O O O Hf O Hf Hf Hf Hf O Hf O O O Hf O Hf Pr O Pr O Zr O Zr O Pr O Zr Zr O O O O O O O O O Pr", "tags": "1010001011010010111101101000001110001111111110101111000010000010000101112211222121112211111212222121121221212212111112122111222222211112111222211111111111111111111111", "positions_angstrom": [[8.514, 8.78, 9.959], [10.096, 2.97, 5.973], [3.615, 0.106, 12.799], [10.276, 7.886, 8.096], [8.275, 9.634, 7.453], [0.673, 5.413, 7.214], [7.924, 4.132, 10.369], [6.567, 9.819, 5.308], [1.016, 6.419, 9.696], [2.22, 0.047, 13.594], [7.968, 6.648, 6.322], [7.642, 5.688, 14.473], [10.433, 0.871, 7.517], [6.603, 4.826, 8.314], [5.764, 8.493, 13.165], [10.237, 1.318, 5.963], [3.427, 3.167, 10.973], [0.96, 2.175, 14.78], [9.066, 1.534, 12.249], [1.625, 6.71, 11.136], [8.426, 7.992, 5.466], [3.4, 0.009, 11.181], [3.782, 4.744, 10.523], [3.906, 7.888, 7.872], [3.071, 5.926, 11.336], [9.047, 0.356, 5.338], [1.273, 0.52, 8.348], [5.052, 3.951, 6.492], [8.095, 9.594, 5.84], [8.754, 8.41, 8.404], [5.342, 5.024, 10.506], [2.723, 9.338, 10.289], [3.027, 2.87, 9.375], [2.573, 0.771, 5.808], [4.541, 2.48, 6.943], [5.128, 10.182, 5.973], [2.109, 8.259, 11.328], [0.85, 0.806, 13.949], [7.795, 8.028, 11.226], [6.399, 8.769, 11.704], [6.831, 5.198, 9.904], [4.303, 9.183, 13.258], [6.093, 5.569, 14.069], [2.985, 4.504, 9.087], [0.865, 6.364, 12.491], [2.347, 10.496, 7.244], [2.717, 4.387, 13.751], [4.578, 6.407, 7.723], [9.329, 3.403, 10.002], [0.06, 3.937, 10.854], [7.367, 6.591, 10.584], [8.974, 1.872, 10.653], [7.896, 7.128, 7.891], [5.435, 1.147, 6.655], [3.135, 2.264, 6.147], [9.962, 4.317, 6.935], [0.164, 1.199, 12.513], [4.354, 2.448, 8.55], [2.32, 7.533, 7.633], [6.473, 6.124, 5.965], [8.878, 5.3, 6.212], [1.109, 0.936, 5.128], [3.848, 8.626, 9.338], [0.96, 6.769, 8.108], [9.624, 3.639, 8.382], [4.681, 8.892, 6.858], [5.628, 5.337, 7.115], [1.774, 1.932, 9.038], [3.78, 10.468, 5.049], [8.682, 8.128, 12.592], [3.653, 3.411, 16.081], [1.4, 9.916, 9.513], [5.695, 5.64, 21.94], [6.949, 2.138, 23.522], [8.561, 3.835, 18.344], [8.33, 0.398, 18.082], [8.418, 5.642, 22.127], [5.695, 2.138, 21.94], [5.657, 0.389, 23.897], [3.129, 7.133, 18.818], [5.656, 7.394, 23.896], [7.135, 2.385, 17.862], [4.511, 0.447, 20.138], [1.698, 8.479, 18.199], [0.403, 3.89, 23.888], [9.534, 7.39, 22.415], [9.731, 7.428, 20.204], [1.942, 2.556, 18.713], [7.181, 4.017, 19.84], [3.149, 0.958, 18.574], [1.094, 9.39, 16.52], [6.952, 9.136, 23.522], [1.764, 7.332, 20.298], [3.17, 2.141, 22.136], [5.698, 9.135, 21.938], [9.532, 3.89, 22.414], [0.403, 0.389, 23.889], [4.467, 7.266, 20.363], [8.419, 9.139, 22.128], [8.226, 0.414, 13.069], [2.074, 7.97, 15.606], [4.282, 7.393, 22.426], [7.066, 0.497, 19.775], [8.099, 7.388, 23.945], [2.844, 3.89, 23.948], [6.799, 7.316, 19.336], [5.656, 3.892, 23.897], [4.672, 3.889, 20.381], [8.097, 3.89, 23.94], [1.694, 9.139, 23.522], [9.998, 3.914, 20.153], [0.402, 7.39, 23.889], [9.82, 5.44, 17.92], [8.946, 7.809, 15.749], [5.847, 5.619, 19.898], [6.108, 2.865, 15.33], [0.412, 1.919, 19.86], [0.446, 5.634, 21.932], [9.705, 2.106, 18.256], [1.696, 5.638, 23.52], [6.951, 5.64, 23.522], [1.932, 5.509, 18.441], [9.703, 0.301, 20.28], [0.363, 5.365, 15.169], [9.533, 0.391, 22.416], [3.167, 9.142, 22.136], [2.843, 0.391, 23.951], [3.168, 5.642, 22.134], [0.442, 2.138, 21.934], [8.099, 0.389, 23.943], [4.284, 0.391, 22.427], [1.725, 0.272, 19.851], [9.109, 5.788, 15.923], [0.479, 9.064, 19.78], [8.617, 9.239, 14.304], [4.284, 3.892, 22.425], [7.254, 5.153, 17.257], [5.933, 2.227, 19.817], [8.266, 0.494, 15.941], [0.444, 9.135, 21.934], [8.416, 2.139, 22.128], [1.696, 2.14, 23.52], [2.842, 7.39, 23.949], [0.409, 5.831, 19.757], [6.278, 7.474, 16.888], [10.025, 9.719, 17.937], [2.787, 6.752, 14.009], [8.77, 2.839, 13.234], [7.991, 2.266, 15.088], [4.513, 8.642, 18.181], [4.281, 3.224, 14.102], [4.746, 5.685, 18.158], [0.46, 4.064, 13.049], [7.003, 9.422, 17.851], [5.417, 3.88, 17.005], [5.885, 9.164, 19.644], [5.648, 4.329, 13.152], [0.03, 10.101, 14.733], [4.398, 1.409, 13.264], [5.433, 6.899, 13.31], [4.658, 2.32, 18.242], [2.354, 0.34, 16.867], [6.615, 8.88, 14.488], [9.037, 3.585, 16.117], [5.151, 5.549, 15.427], [1.42, 3.737, 16.675]]}, "structure_after_r2SCAN": {"cell_angstrom": [10.5, 10.5, 29.0], "elements": "O O Si O O O O O O O Si O O O Si Si O O Si Si O O Si Si O O Si O Si Si O Si Si Si Si Si O Si Si O Si O Si O O O O O Si O O O O O O Si O O O O O O O Si O O Si O O O O O O Hf Hf Hf O O O Hf O O O O O Hf O O O Hf Hf Hf O O O Hf O O O O O Hf O O O O O O O Hf O O O O Hf O Hf O O Hf Hf O O O Hf O O O O O Hf O Hf Hf Hf Hf O Hf O O O Hf O Hf Pr O Pr O Zr O Zr O Pr O Zr Zr O O O O O O O O O Pr", "tags": "1010001011010010111101101000001110001111111110101111000010000010000101112211222121112211111212222121121221212212111112122111222222211112111222211111111111111111111111", "positions_angstrom": [[8.508, 8.761, 9.952], [10.096, 2.97, 5.973], [3.677, -0.152, 12.721], [10.276, 7.886, 8.096], [8.275, 9.634, 7.453], [0.673, 5.413, 7.214], [7.862, 3.946, 10.336], [6.567, 9.819, 5.308], [1.015, 6.379, 9.694], [2.296, -0.145, 13.534], [7.968, 6.648, 6.322], [7.653, 5.437, 14.234], [10.433, 0.871, 7.517], [6.603, 4.826, 8.314], [5.752, 8.222, 13.057], [10.237, 1.318, 5.963], [3.485, 3.153, 10.968], [0.867, 1.923, 14.472], [9.088, 1.31, 12.084], [1.624, 6.669, 11.14], [8.426, 7.992, 5.466], [3.4, -0.081, 11.126], [3.813, 4.748, 10.52], [3.906, 7.888, 7.872], [3.118, 5.959, 11.309], [9.047, 0.356, 5.338], [1.273, 0.52, 8.348], [5.052, 3.951, 6.492], [8.095, 9.594, 5.84], [8.754, 8.41, 8.404], [5.363, 5.061, 10.479], [2.662, 9.277, 10.256], [3.036, 2.862, 9.383], [2.573, 0.771, 5.808], [4.541, 2.48, 6.943], [5.128, 10.182, 5.973], [2.006, 8.238, 11.301], [0.843, 0.499, 13.74], [7.863, 7.923, 11.195], [6.428, 8.594, 11.644], [6.868, 5.12, 9.901], [4.274, 8.883, 13.14], [6.118, 5.294, 13.817], [2.982, 4.492, 9.106], [0.936, 6.208, 12.5], [2.347, 10.496, 7.244], [2.797, 4.106, 13.48], [4.578, 6.407, 7.723], [9.29, 3.273, 9.953], [0.044, 3.794, 10.768], [7.525, 6.46, 10.563], [8.988, 1.696, 10.499], [7.896, 7.128, 7.891], [5.435, 1.147, 6.655], [3.135, 2.264, 6.147], [9.962, 4.317, 6.935], [0.143, 0.778, 12.29], [4.354, 2.448, 8.55], [2.32, 7.533, 7.633], [6.473, 6.124, 5.965], [8.878, 5.3, 6.212], [1.109, 0.936, 5.128], [3.826, 8.584, 9.344], [0.96, 6.769, 8.108], [9.624, 3.639, 8.382], [4.681, 8.892, 6.858], [5.628, 5.337, 7.115], [1.79, 1.916, 9.053], [3.78, 10.468, 5.049], [8.756, 8.038, 12.534], [3.6, 3.133, 15.777], [1.363, 9.891, 9.483], [5.643, 5.346, 21.584], [6.898, 1.844, 23.165], [8.529, 3.5, 18.047], [8.434, 0.062, 17.959], [8.366, 5.348, 21.77], [5.644, 1.844, 21.583], [5.606, 0.095, 23.54], [3.152, 6.938, 18.251], [5.604, 7.101, 23.54], [7.304, 1.874, 17.731], [4.507, 0.1, 19.83], [2.266, 8.893, 18.141], [0.351, 3.596, 23.532], [9.482, 7.096, 22.058], [9.763, 7.188, 19.867], [2.053, 2.295, 18.532], [7.1, 3.688, 19.493], [3.108, 0.551, 18.349], [1.314, 9.203, 16.333], [6.9, 8.843, 23.165], [1.741, 7.109, 19.722], [3.118, 1.847, 21.779], [5.647, 8.841, 21.582], [9.481, 3.596, 22.057], [0.352, 0.096, 23.532], [4.39, 6.979, 19.949], [8.368, 8.845, 21.771], [8.195, 0.309, 13.033], [2.352, 7.533, 15.95], [4.23, 7.099, 22.07], [7.055, 0.109, 19.567], [8.048, 7.094, 23.588], [2.793, 3.596, 23.592], [6.843, 6.915, 19.097], [5.605, 3.598, 23.54], [4.606, 3.566, 20.0], [8.046, 3.596, 23.584], [1.643, 8.845, 23.165], [9.936, 3.632, 19.815], [0.351, 7.096, 23.532], [9.754, 5.156, 17.634], [8.892, 7.47, 15.582], [5.75, 5.287, 19.565], [6.118, 2.596, 15.133], [0.448, 1.714, 19.541], [0.394, 5.34, 21.576], [9.904, 1.867, 17.828], [1.644, 5.344, 23.164], [6.9, 5.346, 23.165], [1.892, 5.28, 18.018], [9.662, 0.052, 19.852], [0.47, 5.091, 15.002], [9.481, 0.097, 22.059], [3.116, 8.849, 21.779], [2.792, 0.097, 23.594], [3.117, 5.348, 21.778], [0.391, 1.844, 21.577], [8.047, 0.095, 23.587], [4.232, 0.097, 22.071], [1.707, 0.127, 19.786], [9.167, 5.455, 15.661], [0.614, 8.851, 19.494], [8.611, 9.035, 14.314], [4.233, 3.599, 22.068], [7.215, 4.757, 16.972], [5.939, 1.842, 19.485], [8.33, 0.183, 15.717], [0.393, 8.841, 21.577], [8.364, 1.845, 21.771], [1.645, 1.846, 23.164], [2.79, 7.096, 23.593], [0.391, 5.58, 19.37], [6.447, 7.095, 16.647], [10.25, 9.325, 17.627], [2.842, 6.337, 14.052], [8.883, 2.652, 13.028], [7.981, 1.925, 14.796], [4.758, 8.309, 17.745], [4.361, 2.94, 13.83], [4.725, 5.413, 17.77], [0.523, 3.852, 12.921], [7.282, 9.009, 17.681], [5.264, 3.587, 16.752], [5.959, 8.781, 19.332], [5.742, 4.033, 12.897], [0.136, 9.759, 14.583], [4.567, 1.076, 13.17], [5.423, 6.629, 13.103], [4.703, 1.884, 17.882], [2.254, 0.401, 16.502], [6.6, 8.579, 14.389], [9.034, 3.272, 15.812], [5.104, 5.244, 15.12], [1.314, 3.184, 16.464]]}, "notes_on_the_results": {"known_limit": "Where our DFT code holds a lanthanide's 4f shell in the core, it uses pslibrary's PAW files with an added f projector. That projector was set by agreement with VASP, so a repeat in VASP isn't wholly independent. "}, "run_times": ["melt and quench of 2 cells with the learned potential PET-MAD, 64 runs (166 atoms): 2,256 to 5,454 s each on 4 vCPUs (AMD EPYC, Intel Xeon).", "r²SCAN relaxation in our DFT code, 128 runs (166 atoms): 138 to 1,035 s each on 16 vCPUs (AMD EPYC, Intel Xeon).", "HSE06 single point in our DFT code, 4 runs (166 atoms): 427 to 1,024 s each on 16 vCPUs (AMD EPYC, Intel Xeon)."]}